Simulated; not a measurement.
{"formula": "La4RuPt2", "space_group": "Pbam", "property": "orbital make-up of the electronic states", "method": {"name": "r²SCAN, with Löwdin's projections of the states", "program": "our DFT code", "known_error": "In our tests on 61 crystals, our DFT code and VASP agreed within 0.05 eV on a centre and 1 point on a share nine times in ten, but another choice of orbitals often changes a share by 10 to 60% of itself, and typically moves a centre by 0.1 eV, or by 0.3 for an early metal's d and 0.7 for a metal's p."}, "notes": ["Our DFT code projects the states on free atoms' orbitals, made orthogonal by Löwdin's method, and our own script averages over energy, so counts and shares are approximate.", "A shell's centre is the mean energy of the middle 80% of its filled states, over all its element's atoms, and its marks are the means around their 10% and 90% points. Its count includes its share of the bonds, so a formally empty shell has one too.", "Energies are from the Fermi level, and states are counted down to −12 eV, or −17 for La 5d. A shell may have gaps between its marks, so its centre is a mean and needn't be a level. Weight in a distant band can pull a mark far out, and the centre too.", "Densities of states are of both spins, and are converged to about 5%, except beside narrow peaks and in dips. Those at the Fermi level are averaged over about 0.1 eV, so beside a steep edge they take in its tail.", "The rest of the states lies in shells that aren't named, such as most elements' outer s, or in no orbital, as between the atoms. Most metals' empty p shells aren't projected on, so their neighbours' counts and shares take in part of that weight.", "The d shell of La is wide enough to take in part of the neighbours' states, so its weight in the filled states and at the Fermi level can be too high.", "The f shell of La is empty in the free atom, so its count is mixed in from other states, and its weight in the filled states and at the Fermi level depends much on the projection.", "These states are calculated without spin–orbit coupling, which would split Pt 5d."], "structure": {"cell": {"a": 7.468, "b": 12.326, "c": 4.345}, "sites": [["La", "4g", 0.128, 0.2068, 0], ["La", "4h", 0.2442, 0.9549, 0.5], ["Ru", "2a", 0, 0, 0], ["Pt", "4h", 0.0914, 0.6879, 0.5]], "relaxed_in": "r²SCAN", "starting_structure": "a calculated one from the Alexandria database"}, "values": {"filled_shells": {"La 5d": {"electrons_per_atom": 2.1, "centre_eV": -2.22, "lower_mark_eV": -4.0, "upper_mark_eV": -0.4}, "La 4f": {"electrons_per_atom": 0.2, "centre_eV": -2.21, "lower_mark_eV": -3.5, "upper_mark_eV": -0.5}, "Ru 4d": {"electrons_per_atom": 7.4, "centre_eV": -1.99, "lower_mark_eV": -2.6, "upper_mark_eV": -1.5}, "Pt 5d": {"electrons_per_atom": 9.0, "centre_eV": -3.34, "lower_mark_eV": -3.9, "upper_mark_eV": -2.7}}, "states_at_the_fermi_level_per_eV_per_atom": 0.6, "mean_states_per_eV_per_atom_in_ranges_from_the_fermi_level": {"−1.5 to 0 eV": 0.48, "−0.3 to 0 eV": 0.52, "0 to 0.3 eV": 0.74, "0 to 1.5 eV": 0.98}, "shares_at_the_fermi_level_percent": {"La 5d": 67, "La 4f": 6, "Pt 5d": 4, "Ru 4d": 2, "the rest": 21}, "states_at_the_fermi_level_per_eV_per_atom_of_its_element": {"La 5d": 0.71, "La 4f": 0.061, "Ru 4d": 0.1, "Pt 5d": 0.082}}, "ground_state": {"method": "r²SCAN", "program": "our DFT code", "energy_above_hull_meV_per_atom": 27, "magnetic_order": "none"}, "notes_on_the_results": {"notes": ["Within 1.5 eV of the Fermi level the density of states, per eV and atom and averaged over about 0.1 eV, is highest (1.43) at +1.20 eV. Within 1.5 eV of the Fermi level it is lowest (0.28) at −1.15 eV."]}, "run_times": {"this_property": ["Our DFT code, r²SCAN single point with density of states (14 atoms, 120 k-points, 810-point k-mesh for the density of states): 60 s on 16 vCPUs (AMD EPYC)."]}}